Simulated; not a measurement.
{"formula": "Mg3Rh2PtZn3", "space_group": "P-62m", "property": "orbital make-up of the electronic states", "method": {"name": "r²SCAN, with Löwdin's projections of the states", "program": "our DFT code", "known_error": "In our tests on 61 crystals, our DFT code and VASP agreed within 0.05 eV on a centre and 1 point on a share nine times in ten, but another choice of orbitals often changes a share by 10 to 60% of itself, and typically moves a centre by 0.1 eV, or by 0.3 for an early metal's d and 0.7 for a metal's p."}, "notes": ["Our DFT code projects the states on free atoms' orbitals, made orthogonal by Löwdin's method, and our own script averages over energy, so counts and shares are approximate.", "A shell's centre is the mean energy of the middle 80% of its filled states, over all its element's atoms, and its marks are the means around their 10% and 90% points. Its count includes its share of the bonds, so a formally empty shell has one too.", "In our tests against measurement (in arXiv:1505.05245 and arXiv:2007.11150), r²SCAN put the d states of Zn and Cd 1.6 to 3.2 eV too high.", "Energies are from the Fermi level, and states are counted down to −12 eV, or −17 for Zn 3d. A shell may have gaps between its marks, so its centre is a mean and needn't be a level. Weight in a distant band can pull a mark far out, and the centre too.", "Densities of states are of both spins, and are converged to about 5%, except beside narrow peaks and in dips. Those at the Fermi level are averaged over about 0.1 eV, so beside a steep edge they take in its tail.", "These states are calculated without spin–orbit coupling, which would split Pt 5d."], "caution": "Some of these results are doubtful; see the notes after them.", "values": {"filled_shells": {"Rh 4d": {"electrons_per_atom": 8.9, "centre_eV": -2.1, "lower_mark_eV": -3.9, "upper_mark_eV": -0.8}, "Pt 5d": {"electrons_per_atom": 9.4, "centre_eV": -3.74, "lower_mark_eV": -5.2, "upper_mark_eV": -2.3}, "Zn 3d": {"electrons_per_atom": 10.0, "centre_eV": -7.33, "lower_mark_eV": -7.6, "upper_mark_eV": -7.1}}, "states_at_the_fermi_level_per_eV_per_atom": 0.31, "mean_states_per_eV_per_atom_in_ranges_from_the_fermi_level": {"−1.5 to 0 eV": 0.51, "−0.3 to 0 eV": 0.32, "0 to 0.3 eV": 0.33, "0 to 1.5 eV": 0.34}, "shares_at_the_fermi_level_percent": {"Rh 4d": 31, "Pt 5d": 4, "Zn 3d": 1, "the rest": 65}, "states_at_the_fermi_level_per_eV_per_atom_of_its_element": {"Rh 4d": 0.43, "Pt 5d": 0.1, "Zn 3d": 0.008}}, "structure": {"cell": {"a": 7.369, "c": 2.914}, "sites": [["Mg", "3f", 0.2945, 0, 0], ["Rh", "2c", "1/3", "2/3", 0], ["Pt", "1b", 0, 0, 0.5], ["Zn", "3g", 0.6151, 0, 0.5]], "relaxed_in": "r²SCAN", "starting_structure": "a calculated one from the Alexandria database"}, "ground_state": {"method": "r²SCAN", "program": "our DFT code", "energy_above_hull_meV_per_atom": 111, "magnetic_order": "none"}, "notes_on_the_results": {"notes": ["Within 1.5 eV of the Fermi level the density of states, per eV and atom and averaged over about 0.1 eV, is highest (0.95) at −0.80 eV. It stays above half of that from −1.08 to −0.53 eV. Within 1.5 eV of the Fermi level it is lowest (0.31) at the Fermi level.", "The rest of the states lies in shells that aren't named, such as most elements' outer s, or in no orbital, as between the atoms. At the Fermi level it is so large that the named shells are a poor description. Most metals' empty p shells aren't projected on, so their neighbours' counts and shares take in part of that weight."]}, "run_times": {"this_property": ["Our DFT code, r²SCAN single point with density of states (9 atoms, 432 k-points, 2,662-point k-mesh for the density of states): 31 s on 16 vCPUs (Intel Xeon)."]}}